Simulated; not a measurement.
{"formula": "Ba3SrY2Sb2O12", "space_group": "R3", "property": "relaxed structure and formation energy", "method": {"name": "r²SCAN", "program": "dft", "known_error": "On oxides and halides in our tests, it missed measured formation enthalpies by 0.07 eV per atom and volumes by 1% on average. Its competing phases and elements may have used one too. Put on one zero, their energies agreed within 0.13 meV per atom in nine of ten, but about one magnetic run in fifty ended in another state."}, "notes": ["The values with spin–orbit coupling rest on a further run, with no atom moved. All the others leave it out.", "The hull is built from a list of measured and predicted phases of these elements, in the same method. Most of those were relaxed by a learned potential and then loosely by DFT, which in a few left the potential's cell as it was.", "In our tests the cohesive energies of 22 transition metals missed by 0.4 eV per atom on average, and a compound carries its elements' errors in proportion.", "A label such as Ba1 counts that element's sites, in the structure's order.", "The gap in r²SCAN is typically 20 to 30% too narrow, by our tests."], "caution": "Some of these results are doubtful; see the notes after them.", "values": {"formation_energy_eV_per_atom": -2.942, "energy_above_hull_meV_per_atom": 9, "cohesive_energy_eV_per_atom": 5.71, "band_gap_eV": 4.75, "density_g_per_cm3": 6.25, "volume_Å3_per_atom": 14.78, "magnetic_order": "none", "formation_energy_with_spin_orbit_eV_per_atom": -2.938, "band_gap_with_spin_orbit_eV": 4.76, "dimensions_of_bonding": 3, "is_polar": true, "nearest_neighbours_Å": {"Sb–O": 1.99, "Y–O": 2.22, "Sr–O": 2.66, "Ba–O": 2.76}, "neighbours": {"Ba1, Ba2 and Ba3": "12 O at 2.76 to 3.19 Å [BaO₁₂ cuboctahedron]", "Sr": "12 O at 2.66 to 3.29 Å [SrO₁₂ cuboctahedron]", "Y1 and Y2": "6 O at 2.22 to 2.23 Å [YO₆ octahedron, angles 86 to 92°]", "Sb1 and Sb2": "6 O at 1.99 Å [SbO₆ octahedron]", "O1": "1 Sb at 1.99 Å, 1 Y at 2.23 Å and 4 Ba (1 at 2.82, 2 at 2.97 and 1 at 3.13 Å)", "O2": "1 Sb at 1.99 Å, 1 Y at 2.23 Å, 2 Sr at 2.66 and 3.29 Å and 2 Ba at 2.95 and 3.00 Å", "O3 and O4": "1 Sb at 1.99 Å, 1 Y at 2.22 Å, 3 Ba at 2.76 to 3.19 Å and 1 Sr at 2.90 to 2.99 Å"}, "shortest_distances_of_other_pairs_Å": {"Sr–Sb": 3.57, "Ba–Sb": 3.6, "Ba–Y": 3.6, "Sr–Y": 3.62}, "lowest_mixture_of_other_formulas": [{"formula": "Ba2YSbO6", "space_group": "Fm-3m", "share_of_atoms": 0.75, "formation_energy_eV_per_atom": -2.953, "structure_is_from": "the Materials Project"}, {"formula": "Sr2YSbO6", "space_group": "P2_1/c", "share_of_atoms": 0.25, "formation_energy_eV_per_atom": -2.944, "structure_is_from": "the Materials Project"}], "energy_above_that_mixture_meV_per_atom": 9}, "structure": {"cell": {"a": 5.944, "c": 28.988}, "sites": [["Ba", "3a", 0, 0, 0], ["Ba", "3a", 0, 0, 0.2497], ["Ba", "3a", 0, 0, 0.4997], ["Sr", "3a", 0, 0, 0.7484], ["Y", "3a", 0, 0, 0.3754], ["Y", "3a", 0, 0, 0.874], ["Sb", "3a", 0, 0, 0.1241], ["Sb", "3a", 0, 0, 0.6252], ["O", "9b", 0.0187, 0.5349, 0.2522], ["O", "9b", 0.0213, 0.5629, 0.7515], ["O", "9b", 0.1404, 0.3517, 0.8301], ["O", "9b", 0.1499, 0.3545, 0.3319]], "relaxed_in": "r²SCAN", "before_relaxation": {"source": "a calculated one from the Materials Project", "space_group": "P1", "cell": {"a": 6, "b": 6.004, "c": 10.388, "alpha": 73.28, "beta": 73.22, "gamma": 60.03}, "sites": [["Ba", "1a", 0, 0, 0], ["Ba", "1a", 0.2488, 0.2496, 0.2512], ["Ba", "1a", 0.4991, 0.4989, 0.5032], ["Sr", "1a", 0.7507, 0.7493, 0.7521], ["Y", "1a", 0.375, 0.3747, 0.8753], ["Y", "1a", 0.8741, 0.8741, 0.3779], ["Sb", "1a", 0.1236, 0.1239, 0.6284], ["Sb", "1a", 0.6255, 0.625, 0.1248], ["O", "1a", 0.0032, 0.4814, 0.5116], ["O", "1a", 0.0366, 0.9955, 0.4994], ["O", "1a", 0.2025, 0.2619, 0.7554], ["O", "1a", 0.2439, 0.7691, 0.7455], ["O", "1a", 0.2606, 0.7323, 0.2344], ["O", "1a", 0.4933, 0.0112, 0.5245], ["O", "1a", 0.509, 0.978, 0.0048], ["O", "1a", 0.5413, 0.5015, 0.9925], ["O", "1a", 0.713, 0.7532, 0.2543], ["O", "1a", 0.7422, 0.2694, 0.2445], ["O", "1a", 0.7594, 0.2231, 0.7352], ["O", "1a", 0.9898, 0.5168, 0.0171]]}}, "notes_on_the_results": {"notes": ["DFT reaches this structure both by itself and after a learned potential has taken the relaxation's first steps. No distortion of lower symmetry was looked for, except any that an order of spins or orbitals brings, so the crystal may be unstable against one.", "The crystal's relaxation began in space group P1 with 20 atoms in the primitive cell, and ended within 0.03 Å of the higher symmetry of space group R3.", "Through their 12 O, Ba1 and Ba3 each share faces with 3 Ba, 3 Sr, 4 Y and 4 Sb, and corners with 12 Ba. Through its 12 O, Ba2 shares faces with 6 Ba, 4 Y and 4 Sb, and corners with 6 Ba and 6 Sr. Through its 12 O, Sr shares faces with 6 Ba, 4 Y and 4 Sb, and corners with 6 Ba and 6 Sr. Through its 6 O, Y1 shares faces with 5 Ba and 3 Sr, and corners with 6 Sb. Through its 6 O, Y2 shares faces with 7 Ba and 1 Sr, and corners with 6 Sb. Through its 6 O, Sb1 shares faces with 5 Ba and 3 Sr, and corners with 6 Y. Through its 6 O, Sb2 shares faces with 7 Ba and 1 Sr, and corners with 6 Y.", "The formation energy is relative to bcc Ba, fcc Sr (ferromagnetic in r²SCAN, unlike the real metal; the moments lower that metal by about 8 meV per Sr atom), hcp Y (ferromagnetic in r²SCAN, unlike the real metal; the moments lower that metal by about 40 meV per Y atom), rhombohedral Sb and O₂ molecules.", "No other structure of this formula was found to lie lower.", "No moments survive from a start with parallel spins.", "Whether the band gap is direct is left open, since the calculated cell is nearly 2 copies of a smaller one, whose bands it folds together."]}, "run_times": {"relaxation_and_ground_state": ["The learned potential PET-MAD, first guess at the structure, which DFT may not use (20 atoms): 11 s on 4 vCPUs (Intel Xeon).", "r²SCAN single point, 3 runs (20 atoms): from 18 s (24 k-points) to 32 s (32 k-points, spin-polarised) on 4 vCPUs (Intel Xeon), summing to 79 s.", "r²SCAN relaxation, 2 runs (20 atoms): 24 s (24 k-points, 6 steps) and 83 s (32 k-points, 8 steps) on 4 vCPUs (Intel Xeon).", "r²SCAN relaxation (20 atoms, 140 k-points, 2 steps): 20 s on 16 vCPUs (AMD EPYC).", "r²SCAN single point with band energies (20 atoms, 32 k-points, bands at 145 k-points): 4 s on one H100 GPU.", "r²SCAN single point with band energies (20 atoms, 32 k-points, bands at 43 k-points): 28 s on 4 vCPUs (AMD EPYC 9R45).", "r²SCAN+SOC single point with band energies (20 atoms, 24 k-points, bands at 9 k-points): 4 s on one H100 GPU.", "Together these used 20 vCPU-minutes and 8 s of an H100."]}}